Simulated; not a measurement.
{"formula": "Y2MgAu3", "space_group": "P-3m1", "property": "optical response and colour of a metal", "method": {"name": "r²SCAN", "program": "dft", "known_error": "In our tests on 21 metals, its reflectance near 633 nm missed the measured one by 4 percentage points in the median, but by 19 to 28 in copper, TiN and AuAl₂, and in an earlier test by 38 in VN."}, "notes": ["The spectrum is that of independent particles, without local fields or spin–orbit coupling. The free electrons' damping isn't calculated, but taken as 0.1 eV. The transitions between bands are smeared by 0.1 eV, and their lifetimes, which would smooth peaks and dips, are left out.", "A reflectance is a flat surface's at normal incidence, and the colour is that of its mirror reflection in daylight. They and ε are means over polarisations. The film is free-standing and has that mean ε, and the sunlight is AM1.5G. The sphere is far smaller than the wavelength, and a value for a range is a mean over photon energy.", "r²SCAN puts the filled d bands of Au too high, so any transitions from them begin too low, in a true metal by some tenths of an eV.", "The lowest plasmon is taken as the first energy at which ε₁ rises through zero with an ε₂ under 2, or under 5 if that zero is sharp. The strongest peak of energy loss can lie far higher. Over 8 eV ε₁ often grazes zero, so the plasmon can be many eV wide, and another zero could have counted. Its energy hasn't been tested against measurement."], "values": {"unscreened_plasma_energy_of_free_electrons_eV": 4.2, "polarisation_of_plasmon_and_onset": "none, as they are those of the mean ε", "lowest_plasmon_eV": 11.95, "interband_onset_eV": null, "reflectance_percent": {"450 nm": 40, "550 nm": 48, "633 nm": 65, "650 nm": 67}, "permittivity_at_633_nm": {"ε1": -7.3, "ε2": 7.0}, "interband_ε2": {"0.5 eV": 147, "0.75 eV": 51, "1 eV": 22, "1.25 eV": 11, "1.5 eV": 9.9, "2 eV": 6.6, "3 eV": 8.2, "5 eV": 5.6}, "plasmonic_quality_−ε1/ε2_at_633_nm": 1.0, "colour_CIELAB": {"L*": 76, "a*": 8, "b*": 12, "C*": 14}, "sunlight_absorbed_by_an_opaque_piece_percent": 32, "daylight_through_a_10_nm_film_percent": 49, "width_of_hyperbolic_range_eV": 0.0, "absorption_of_a_small_sphere_in_water_um2_per_um3": {"400 to 700 nm": 31, "700 to 1350 nm": 4.5}, "mean_interband_ε2_from_800_to_2500_nm": 37}, "structure": {"cell": {"a": 4.951, "c": 12.132}, "sites": [["Y", "1a", 0, 0, 0], ["Y", "1b", 0, 0, 0.5], ["Y", "2d", "1/3", "2/3", 0.181], ["Mg", "2d", "1/3", "2/3", 0.664], ["Au", "2c", 0, 0, 0.2511], ["Au", "2d", "1/3", "2/3", 0.4267], ["Au", "2d", "1/3", "2/3", 0.9222]], "relaxed_in": "r²SCAN", "starting_structure": "a calculated one from the Alexandria database"}, "ground_state": {"method": "r²SCAN", "program": "dft", "energy_above_hull_meV_per_atom": 25, "magnetic_order": "none"}, "notes_on_the_results": {"notes": ["The mean ε₁ first rises through zero at 3.94 eV, but with an ε₂ of 6.2 that is too damped to count as a plasmon. The lowest zero that is sharp, or has little loss, is the plasmon at 11.95 eV.", "Up to 8 eV, the mean ε₂ of the transitions between bands has a local peak of 8.2 at 3.0 eV. It is already over 1 at 0.3 eV, the lowest energy that is looked at, so no onset is given. A clear window, in which it stays under 1 just above the plasmon, is looked for only where the plasmon lies under 5 eV.", "At 633 nm, depending on the polarisation, it reflects 64% across c and 67% along c, a contrast of 3 points.", "The absorption of a small sphere of it in water has no strong, clear peak between 0.5 and 5 eV, but rises to 65 μm² per μm³ by 5 eV. The sphere's plasmon needs ε₁ near −3.5 and a small ε₂.", "From 2.75 eV to 3.42 eV, ε₁ is negative for one polarisation and positive for another, and that is the widest of several such stretches. But to count as hyperbolic it has to be larger in size than ε₂ in both, and no such range is 0.05 eV wide. Within that stretch it comes nearest at 2.88 eV, where ε is 0.76 + 7.7i across c and −1.8 + 8.2i along c."]}, "run_times": {"this_property": ["r²SCAN single point with independent-particle optics (12 atoms, 243 k-points, 184 bands, k·p interpolation between the k-points): 1.7 min on 4 vCPUs (AMD EPYC)."]}}